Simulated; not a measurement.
{"formula": "AgVO3·H2O", "space_group": "Pnma", "property": "point defect", "of": {"defect": "Cl on O's site", "site": ["O", "4c", 0.1995, 0.25, 0.2282]}, "method": {"name": "HSE06 supercell at one k-point, with the atoms held where r²SCAN+rVV10 left them after a search in PBEsol, and corrected for its size", "program": "VASP 6.6.1, with our DFT code for the band gap and the permittivities, and pydefect 0.10.1 for the correction"}, "notes": ["Only the nearest neighbours are listed, so longer bonds may be left out.", "In such a compound of V, HSE06's gap may be too wide as well as too narrow, and the levels' depths err with it.", "The remaining notes are on the crystal's structure and ground state.", "r²SCAN+rVV10 puts Cu's and Ag's filled d levels too high, so such a compound's gap is typically 0.8 to 1.5 eV too narrow, and can close."], "caution": "Some of these results are doubtful; see the notes after them.", "structure": {"cell": {"a": 6.565, "b": 3.69, "c": 15.382}, "sites": [["Ag", "4c", 0.0861, 0.25, 0.0941], ["V", "4c", 0.3804, 0.25, 0.9387], ["O", "4c", 0.0842, 0.25, 0.4685], ["O", "4c", 0.1243, 0.25, 0.9453], ["O", "4c", 0.1995, 0.25, 0.2282], ["O", "4c", 0.4513, 0.25, 0.8372], ["H", "8d", 0.1427, 0.0449, 0.2608]], "relaxed_in": "r²SCAN+rVV10", "starting_structure": "a measured one from the Crystallography Open Database"}, "values": {"host_band_gap_eV": 3.33, "stable_charges": [1, 0, -1], "transition_levels": [{"charges": "+1/0", "above_valence_band_eV": 1.76, "below_conduction_band_eV": 1.57}, {"charges": "0/-1", "above_valence_band_eV": 3.08, "below_conduction_band_eV": 0.26}]}, "ground_state": {"method": "r²SCAN+rVV10", "program": "our DFT code", "energy_above_hull_meV_per_atom": 57, "magnetic_order": "none"}, "notes_on_the_results": {"notes": ["Charges from +1 to −1 were calculated, in a supercell of 128 atoms whose images lie 9.9 Å apart. There, at one mean-value k-point, away from Γ, VASP relaxed twelve defect structures with PBEsol, and then, with r²SCAN+rVV10, the best at each charge that the defect held. A relaxation stops, often at its first step in the second functional, once it is predicted to gain under 4 meV more in the first or 8 meV in the second, and that gain is counted. One that runs out of steps may have up to 50 meV left. The size correction (after Kumagai and Oba) uses a static permittivity taken as 6.3 to 14.6 by axis. In our DFT code's perturbation theory with r²SCAN a polar vibration is too near zero in frequency to fix the permittivity, and that vibration is taken as real and very soft. Of three sites it is on the one that is lowest at a charge of +1, by 0.25 and 0.53 eV in PBEsol. Its other charges were started only there, and on another site its levels may differ. Of the four sites that O has, only three were calculated.", "VASP then ran HSE06 on three of the defect's structures and on the perfect cell, with the atoms held. Those are the states that were stable in r²SCAN or might become so, and the hybrid hasn't tested any other charge. The valence-band top is the perfect cell's highest level, moved by r²SCAN's step from its k-point to the true top, and the gap of 3.3 eV is HSE06's by our DFT code.", "As the Fermi level rises through the gap, the defect's charge goes from +1 to 0, then −1. (+1/0) lies 1.76 eV above the valence-band top and 1.57 eV below the conduction-band bottom. (0/−1) lies 3.08 eV above the valence-band top and 0.26 eV below the conduction-band bottom.", "Counting from the valence-band top, the study from r²SCAN+rVV10's energies, in the same gap, has (+1/0) at 1.85 eV; (0/−1) at 2.70 eV. Not all of that study's levels are settled.", "At a charge of +1, it has 2 H at 1.86 Å and 1 Ag at 2.42 Å, where O had 2 H at 0.98 Å and 1 Ag at 2.19 Å, and lies 0.3 Å off the site, and 2 H atoms have moved 0.7 Å away from the defect's site. At a charge of 0, with one unpaired electron and 75% of the atoms' spin on one V, it has 2 H at 1.99 Å and 1 Ag at 2.38 Å, where O had 2 H at 0.98 Å and 1 Ag at 2.19 Å, and 2 H atoms have moved 0.9 Å away from the defect's site. At a charge of −1, it has 2 H at 2.08 Å and 1 Ag at 2.36 Å, where O had 2 H at 0.98 Å and 1 Ag at 2.19 Å, and 2 H atoms have moved 1.0 to 1.1 Å away from the defect's site.", "At a charge of 0, HSE06 leaves a force of 2.5 eV/Å, net of any in the perfect cell, on an atom, so that state might gain up to some tenths of an eV by relaxing.", "The remaining notes are on the crystal's structure and ground state.", "The crystal's relaxation moved far from the starting structure.", "Its volume ends 9% smaller and its cell's a ends 8% shorter than in the measured structure from which it began. The calculation leaves out thermal and zero-point expansion."], "on_the_method": {"known_error": "Twenty donors' levels were 0.13 eV from measured ones on average, but the eight deeper than 0.1 eV were 0.3 off and the worst 1.2."}}, "run_times": {"this_property": ["Our DFT code, r²SCAN single point (32 atoms, 24 k-points): 12 s on 4 vCPUs (AMD EPYC).", "Our DFT code, r²SCAN single point (32 atoms, 108 k-points): 17 s on 16 vCPUs (AMD EPYC).", "Our DFT code, r²SCAN single point with band energies, 3 runs (32 atoms, 24 k-points): from 10 s (bands at 25 k-points) to 14 s (bands at 36 k-points) on 16 vCPUs (AMD EPYC), summing to 38 s.", "Our DFT code, HSE06 single point with band energies (32 atoms, 24 k-points, bands at 3 k-points): 2.7 min on 16 vCPUs (AMD EPYC).", "Our DFT code, r²SCAN single point with band energies (32 atoms, 64 k-points, bands at 4 k-points): 9 s on 16 vCPUs (AMD EPYC).", "Our DFT code, r²SCAN DFPT Γ-point phonons, permittivity and Born charges with their ground state (32 atoms, 40 k-points, further k-points of its own for the field's response): 76 s on 16 vCPUs (AMD EPYC).", "pydefect, finite-size charge corrections, 14 runs: 2 to 4 s each on 4 vCPUs (AMD EPYC), summing to 40 s.", "Its runs, timed or not, include those on the perfect crystal, and the semilocal search for the defect's structures."]}}